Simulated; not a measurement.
{"series": "Guests making the same hops into vacancies of amorphous Mo₃₆Si₁₈N₄₆: hop 4, between sites of Mo", "what_changes": "the guest", "about": "These values are gathered from the members' own records, and the series may have further members that aren't given here. A pair of members is compared in the methods that have both. The methods disagree on it if two put it in opposite orders, each by more than any stated margin, and it's otherwise too close to tell if one is within that margin. Signs are counted likewise. A percentage is null where the mean size is within the margin. Agreement between methods doesn't show that they're right.", "quantities": [{"quantity": "the energy of putting the guest on that site, against both elements, in eV", "methods_and_checks": ["Plane-wave PAW DFT, on paths that a learned potential proposed, in cells of 100 to 120 atoms that learned potentials quenched. The other methods are single points on them, and PBEsol's and RPBE's are scaled to their own volumes. This sort of host hasn't been checked. In metallic glasses, changes between guests in the main method's mean activation over the host's own atom missed those in measured activation energies of diffusion by 105% of their size. Sites differ, and one guest's barriers in one host scatter by a median 60% of their mean."], "members": [{"member": "Li"}, {"member": "Be"}, {"member": "B"}, {"member": "Na"}, {"member": "Mg"}, {"member": "Al"}, {"member": "Si"}, {"member": "P"}, {"member": "Ti"}, {"member": "V"}, {"member": "Cr"}, {"member": "Mn"}, {"member": "Fe"}, {"member": "Co"}, {"member": "Ni"}, {"member": "Cu"}, {"member": "Zn"}, {"member": "Ga"}, {"member": "Ge"}, {"member": "Y"}, {"member": "Zr"}, {"member": "Nb"}, {"member": "Ru"}, {"member": "Rh"}, {"member": "Pd"}, {"member": "Ag"}, {"member": "Sn"}, {"member": "Sb"}, {"member": "La"}, {"member": "Hf"}, {"member": "W"}, {"member": "Re"}, {"member": "Ir"}, {"member": "Pt"}, {"member": "Au"}, {"member": "Bi"}]}, {"quantity": "the guest's binding to the vacancy, positive where they attract, in eV", "methods_and_checks": ["Plane-wave PAW DFT, on paths that a learned potential proposed, in cells of 100 to 120 atoms that learned potentials quenched. The other methods are single points on them, and PBEsol's and RPBE's are scaled to their own volumes. This sort of host hasn't been checked. In metallic glasses, changes between guests in the main method's mean activation over the host's own atom missed those in measured activation energies of diffusion by 105% of their size. Sites differ, and one guest's barriers in one host scatter by a median 60% of their mean."], "members": [{"member": "Li"}, {"member": "Be"}, {"member": "B"}, {"member": "Na"}, {"member": "Mg"}, {"member": "Al"}, {"member": "Si"}, {"member": "P"}, {"member": "Ti"}, {"member": "V"}, {"member": "Cr"}, {"member": "Mn"}, {"member": "Fe"}, {"member": "Co"}, {"member": "Ni"}, {"member": "Cu"}, {"member": "Zn"}, {"member": "Ga"}, {"member": "Ge"}, {"member": "Y"}, {"member": "Zr"}, {"member": "Nb"}, {"member": "Ru"}, {"member": "Rh"}, {"member": "Pd"}, {"member": "Ag"}, {"member": "Sn"}, {"member": "Sb"}, {"member": "La"}, {"member": "Hf"}, {"member": "W"}, {"member": "Re"}, {"member": "Ir"}, {"member": "Pt"}, {"member": "Au"}, {"member": "Bi"}]}, {"quantity": "the hop's barrier, in eV", "methods_and_checks": ["Plane-wave PAW DFT, on paths that a learned potential proposed, in cells of 100 to 120 atoms that learned potentials quenched. The other methods are single points on them, and PBEsol's and RPBE's are scaled to their own volumes. This sort of host hasn't been checked. In metallic glasses, changes between guests in the main method's mean activation over the host's own atom missed those in measured activation energies of diffusion by 105% of their size. Sites differ, and one guest's barriers in one host scatter by a median 60% of their mean."], "members": [{"member": "Li"}, {"member": "Be"}, {"member": "B"}, {"member": "Na"}, {"member": "Mg"}, {"member": "Al"}, {"member": "Si"}, {"member": "P"}, {"member": "Ti"}, {"member": "V"}, {"member": "Cr"}, {"member": "Mn"}, {"member": "Fe"}, {"member": "Co"}, {"member": "Ni"}, {"member": "Cu"}, {"member": "Zn"}, {"member": "Ga"}, {"member": "Ge"}, {"member": "Y"}, {"member": "Zr"}, {"member": "Nb"}, {"member": "Mo"}, {"member": "Ru"}, {"member": "Rh"}, {"member": "Pd"}, {"member": "Ag"}, {"member": "Sn"}, {"member": "Sb"}, {"member": "La"}, {"member": "Hf"}, {"member": "W"}, {"member": "Re"}, {"member": "Ir"}, {"member": "Pt"}, {"member": "Au"}, {"member": "Bi"}]}, {"quantity": "the energy of forming the vacancy beside the guest and making the hop, over that for the host's own atom, in eV", "methods_and_checks": ["Plane-wave PAW DFT, on paths that a learned potential proposed, in cells of 100 to 120 atoms that learned potentials quenched. The other methods are single points on them, and PBEsol's and RPBE's are scaled to their own volumes. This sort of host hasn't been checked. In metallic glasses, changes between guests in the main method's mean activation over the host's own atom missed those in measured activation energies of diffusion by 105% of their size. Sites differ, and one guest's barriers in one host scatter by a median 60% of their mean."], "members": [{"member": "Li"}, {"member": "Be"}, {"member": "B"}, {"member": "Na"}, {"member": "Mg"}, {"member": "Al"}, {"member": "Si"}, {"member": "P"}, {"member": "Ti"}, {"member": "V"}, {"member": "Cr"}, {"member": "Mn"}, {"member": "Fe"}, {"member": "Co"}, {"member": "Ni"}, {"member": "Cu"}, {"member": "Zn"}, {"member": "Ga"}, {"member": "Ge"}, {"member": "Y"}, {"member": "Zr"}, {"member": "Nb"}, {"member": "Ru"}, {"member": "Rh"}, {"member": "Pd"}, {"member": "Ag"}, {"member": "Sn"}, {"member": "Sb"}, {"member": "La"}, {"member": "Hf"}, {"member": "W"}, {"member": "Re"}, {"member": "Ir"}, {"member": "Pt"}, {"member": "Au"}, {"member": "Bi"}]}]}